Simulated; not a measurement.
{"material": "amorphous SiO₂/largely crystalline HfO₂ with an oxide layer of 50% Pa and 50% Ta, at 3.6×10¹⁴ cations/cm²", "family": "thinner and thicker dipole layers between amorphous silica and largely crystalline hafnia", "design": {"dopant": "Ta", "codopant": "Pa", "share": 50, "cations": 4}, "added_cations_1e14_per_cm2": {"Pa": 1.81, "Ta": 1.81}, "method": "Learned potentials made this structure. NEP89 quenched the two films, and PET-MAD relaxed them, and then, with every mass set to 25 u, melted the middle of the stack at 5000 K, held it at 3200 K for 4.5 ps, cooled it to 1400 K in 9 ps and then to 100 K, and relaxed it. r²SCAN at 500 eV (PAW, Γ point, dipole correction) then relaxed it for up to 12 steps, towards 0.12 eV/Å. Atoms tagged 0 stayed where the potentials put them, and those tagged 2 moved as one body. The undoped stacks' and crystalline oxides' values were calculated beforehand in the DFT code, with the same PAW files. A threshold shift is the vacuum step of a blank, which is the same stack with a layer of HfO₂, less this stack's. The blank's layer has as many cations as this one. What HSE06 adds to the blank is taken from a blank with eight. No cell was tested for whether bonds still join the silica to the hafnia.", "check_against_measurements": "At this dose the method failed its check. With La, Al and Y, mean shifts from the blank were 0.165 V off, where predicting no shift gives 0.166, though the three came out in the measured order. From the stack with no layer, which wasn't the check's zero, they were 0.05 V off. The measured values were interpolated or scaled from other doses, and the other elements and quantities are unchecked at this one. No measured shift was compared for Pa. Measured with Ta alone, in other stacks: about +0.1 V from a cap of unknown dose (Sato et al., VLSI Symposium 2008).", "limits": "There is no silicon channel, gate metal or fixed charge, and the layer was put at the interface by hand. The potentials have no explicit long-range electrostatics. PET-MAD's energies favour large dipoles more than r²SCAN's do, so it probably exaggerates differences between layers. The slab's free faces can set its gap. The melt's height is fixed by an assumed volume for each oxide, which the added thickness mostly repeats.", "note": "This is one small glass. Its step scatters from glass to glass by 0.6 to 1.2 V, depending on the layer, so only the mean of many is a prediction. A state's shares are as the DFT code divides it among the atoms, and another division would give other shares.", "zero_of_the_shifts": "The blank only adds HfO₂ to HfO₂, which should shift nothing, yet its vacuum step lies 0.21 ± 0.05 V from that of the stack with no layer, for an unknown cause. So the zero of these shifts is unsure by about that much, and those from the blank were mostly more negative than the measured ones.", "threshold_shift_of_all_cells_V": {"mean": -0.216, "standard_error": 0.064, "cells": 125, "mean_from_the_stack_with_no_layer": -0.003}, "r2SCAN": {"vacuum_step_hafnia_less_silica_eV": -1.276, "slab_gap_eV": 2.678, "highest_filled_state_shares": {"Si": 0.0, "O": 0.94, "Hf": 0.06, "Pa": 0.0, "Ta": 0.0}, "lowest_empty_state_shares": {"Si": 0.0, "O": 0.09, "Hf": 0.0, "Pa": 0.9, "Ta": 0.0}, "threshold_shift_V": -0.31, "largest_force_left_eV_per_angstrom": 0.118, "dopants": {"Pa": {"effective_coordination_number": 4.8, "oxygen_bond_angstrom": 2.132, "share_of_its_oxygens_on_Si": 0.55, "share_of_its_oxygens_on_Hf": 0.36}, "Ta": {"effective_coordination_number": 4.6, "oxygen_bond_angstrom": 1.932, "share_of_its_oxygens_on_Si": 0.3, "share_of_its_oxygens_on_Hf": 0.6}}, "Si_O_Si_bridges": 42, "oxygens_on_one_Si": 12, "O_O_bonds": 0}, "structure_from_the_learned_potentials": {"cell_angstrom": [10.5, 10.5, 28.0], "elements": "Si Si Si Si O Si O O O O O O O O Si O Si O O O O Si Si O Si O Si Si O Si O Si O O Si O O Si Si O Si O O O Si O Si O O O O O O O O Si O O O Si O O O O O O Si O O O Si O O O O Hf Hf Hf O O Hf O Hf O Hf O O Hf O O Hf Hf O O Hf Hf O O Hf Hf O O O O Hf O O Hf O Hf O O Hf O O O O O O O Hf O O O O Hf Hf O O O O O Hf Hf O O O O O O O O Hf Hf O Pa O O Ta O Ta O O O O O Pa O", "tags": "10110101010010101001100110010000001010010001110011011111001011010101111012222222211112211112212111111122111221212121221211121121221112221212222211111111111111", "positions_angstrom": [[3.001, 1.285, 15.598], [0.029, 0.477, 6.299], [5.221, 1.427, 10.997], [1.466, 1.048, 10.013], [0.359, 4.674, 5.66], [8.185, 2.524, 11.324], [9.82, 3.483, 7.682], [9.055, 1.194, 11.674], [0.684, 6.24, 7.87], [7.028, 9.983, 12.251], [0.181, 1.954, 5.648], [3.672, 9.9, 7.952], [10.122, 7.435, 10.271], [10.15, 7.222, 5.671], [4.237, 3.993, 9.54], [7.643, 7.976, 5.749], [10.291, 6.143, 9.26], [6.54, 6.491, 7.547], [8.519, 3.264, 5.379], [5.141, 0.216, 9.906], [1.37, 8.421, 11.894], [5.299, 6.483, 8.559], [2.772, 0.63, 7.35], [2.709, 4.431, 9.754], [8.431, 10.208, 11.48], [7.267, 3.893, 7.602], [9.726, 9.904, 8.82], [1.469, 3.981, 10.687], [4.418, 3.445, 8.051], [9.18, 8.419, 6.176], [9.658, 9.838, 5.5], [4.358, 3.107, 6.48], [4.987, 6.878, 5.468], [2.139, 1.494, 8.578], [7.142, 3.574, 13.824], [1.559, 10.446, 6.508], [3.294, 9.252, 13.221], [0.732, 6.16, 6.24], [6.57, 6.749, 5.959], [5.32, 8.049, 9.064], [3.713, 6.039, 6.131], [9.44, 8.628, 7.795], [3.912, 6.239, 7.735], [6.723, 1.958, 11.008], [4.418, 9.373, 9.329], [2.495, 6.435, 14.027], [8.556, 4.02, 8.556], [9.779, 0.637, 7.744], [4.793, 0.945, 12.477], [5.99, 4.642, 13.373], [2.232, 6.563, 5.738], [0.889, 2.473, 10.488], [5.256, 5.293, 9.682], [9.403, 9.154, 12.268], [8.582, 3.24, 9.947], [10.378, 7.885, 11.826], [7.074, 5.351, 5.308], [8.817, 5.601, 8.879], [2.486, 8.074, 16.553], [9.993, 3.36, 6.071], [0.35, 5.042, 10.286], [2.321, 0.454, 11.27], [3.708, 4.437, 5.783], [0.544, 10.215, 9.707], [3.584, 1.677, 6.391], [8.233, 3.492, 12.613], [7.146, 3.866, 5.977], [4.395, 2.767, 10.586], [3.452, 8.812, 10.499], [8.483, 9.89, 9.878], [2.618, 9.413, 11.739], [5.812, 2.971, 5.747], [7.861, 2.648, 18.829], [0.825, 6.58, 22.639], [7.828, 6.579, 22.632], [4.328, 10.461, 21.161], [6.077, 2.625, 22.262], [7.827, 10.463, 21.163], [6.077, 4.096, 20.869], [9.58, 6.624, 20.676], [9.576, 2.625, 22.268], [3.247, 2.509, 16.67], [0.765, 9.344, 16.948], [9.544, 2.991, 17.045], [7.934, 9.681, 17.203], [6.078, 6.623, 20.676], [9.578, 4.096, 20.877], [6.095, 5.905, 14.954], [9.664, 0.2, 17.07], [4.403, 5.456, 19.062], [5.956, 6.91, 18.662], [7.828, 5.21, 21.158], [7.823, 3.773, 22.689], [0.678, 5.522, 19.032], [0.828, 5.212, 21.164], [9.692, 1.608, 18.566], [9.45, 8.137, 16.599], [7.644, 8.022, 18.379], [4.389, 4.16, 17.443], [2.681, 1.405, 18.578], [1.037, 4.229, 15.316], [6.377, 0.305, 16.858], [2.574, 1.376, 20.679], [2.576, 9.349, 20.878], [0.659, 4.298, 17.3], [0.91, 0.189, 19.004], [6.101, 5.707, 17.018], [0.825, 10.463, 21.164], [6.079, 1.373, 20.678], [7.859, 4.098, 17.367], [2.574, 6.627, 20.68], [4.858, 7.617, 14.875], [4.327, 5.211, 21.16], [9.504, 5.509, 17.064], [4.329, 6.578, 22.634], [2.069, 0.411, 16.637], [9.576, 9.347, 20.872], [4.328, 3.77, 22.687], [4.328, 0.256, 19.016], [6.078, 9.345, 20.872], [6.039, 1.515, 18.53], [7.874, 0.167, 19.009], [7.832, 5.467, 19.021], [0.827, 1.33, 22.639], [2.557, 5.277, 17.303], [9.497, 6.836, 18.518], [2.577, 2.625, 22.264], [8.025, 9.64, 14.907], [7.826, 9.021, 22.689], [0.824, 9.023, 22.69], [0.778, 7.986, 18.474], [4.265, 2.754, 18.91], [2.6, 6.898, 18.494], [2.576, 7.875, 22.266], [4.328, 9.02, 22.688], [0.827, 3.773, 22.692], [9.993, 7.009, 13.131], [7.827, 1.33, 22.638], [6.08, 3.07, 17.154], [4.326, 1.328, 22.633], [2.577, 4.097, 20.875], [9.577, 1.376, 20.682], [6.078, 7.873, 22.262], [9.576, 7.874, 22.262], [7.789, 6.998, 14.731], [2.663, 4.15, 14.154], [7.577, 4.289, 15.232], [6.708, 2.028, 14.155], [3.025, 8.004, 14.712], [1.844, 4.147, 12.238], [9.254, 8.172, 14.589], [4.238, 0.297, 15.252], [1.028, 2.732, 18.558], [2.475, 1.97, 14.255], [4.36, 4.686, 15.382], [4.32, 7.925, 18.484], [5.971, 0.087, 14.049], [0.628, 8.869, 14.905]]}, "structure_after_r2SCAN": {"cell_angstrom": [10.5, 10.5, 28.0], "elements": "Si Si Si Si O Si O O O O O O O O Si O Si O O O O Si Si O Si O Si Si O Si O Si O O Si O O Si Si O Si O O O Si O Si O O O O O O O O Si O O O Si O O O O O O Si O O O Si O O O O Hf Hf Hf O O Hf O Hf O Hf O O Hf O O Hf Hf O O Hf Hf O O Hf Hf O O O O Hf O O Hf O Hf O O Hf O O O O O O O Hf O O O O Hf Hf O O O O O Hf Hf O O O O O O O O Hf Hf O Pa O O Ta O Ta O O O O O Pa O", "tags": "10110101010010101001100110010000001010010001110011011111001011010101111012222222211112211112212111111122111221212121221211121121221112221212222211111111111111", "positions_angstrom": [[2.915, 1.353, 15.345], [0.029, 0.477, 6.299], [5.298, 1.445, 10.962], [1.451, 1.081, 10.003], [0.359, 4.674, 5.66], [8.294, 2.488, 11.288], [9.82, 3.483, 7.682], [9.13, 1.14, 11.646], [0.684, 6.24, 7.87], [7.061, 9.987, 12.246], [0.181, 1.954, 5.648], [3.672, 9.9, 7.952], [10.131, 7.466, 10.195], [10.15, 7.222, 5.671], [4.255, 4.001, 9.528], [7.643, 7.976, 5.749], [10.294, 6.138, 9.242], [6.54, 6.491, 7.547], [8.519, 3.264, 5.379], [5.225, 0.251, 9.848], [1.4, 8.454, 11.778], [5.299, 6.483, 8.559], [2.772, 0.63, 7.35], [2.712, 4.41, 9.664], [8.453, 10.175, 11.474], [7.267, 3.893, 7.602], [9.726, 9.904, 8.82], [1.502, 4.01, 10.645], [4.418, 3.445, 8.051], [9.18, 8.419, 6.176], [9.658, 9.838, 5.5], [4.358, 3.107, 6.48], [4.987, 6.878, 5.468], [2.139, 1.494, 8.578], [7.302, 3.666, 13.65], [1.559, 10.446, 6.508], [3.261, 9.332, 13.194], [0.732, 6.16, 6.24], [6.57, 6.749, 5.959], [5.337, 8.059, 9.041], [3.713, 6.039, 6.131], [9.44, 8.628, 7.795], [3.912, 6.239, 7.735], [6.802, 1.977, 11.037], [4.471, 9.404, 9.308], [2.422, 6.464, 13.96], [8.556, 4.02, 8.556], [9.779, 0.637, 7.744], [4.87, 0.942, 12.435], [6.255, 4.783, 13.096], [2.232, 6.563, 5.738], [0.884, 2.51, 10.488], [5.262, 5.304, 9.689], [9.431, 9.099, 12.254], [8.635, 3.182, 9.898], [10.433, 7.866, 11.739], [7.074, 5.351, 5.308], [8.817, 5.601, 8.879], [2.554, 8.12, 16.472], [9.993, 3.36, 6.071], [0.367, 5.074, 10.298], [2.332, 0.501, 11.24], [3.708, 4.437, 5.783], [0.533, 10.243, 9.713], [3.584, 1.677, 6.391], [8.469, 3.499, 12.53], [7.146, 3.866, 5.977], [4.466, 2.781, 10.564], [3.543, 8.872, 10.519], [8.482, 9.86, 9.875], [2.636, 9.47, 11.698], [5.812, 2.971, 5.747], [7.854, 2.612, 18.598], [0.853, 6.522, 22.379], [7.856, 6.521, 22.372], [4.356, 10.402, 20.901], [6.105, 2.567, 22.002], [7.856, 10.404, 20.903], [6.105, 4.038, 20.609], [9.608, 6.566, 20.416], [9.605, 2.567, 22.008], [3.093, 2.657, 16.359], [0.817, 9.344, 16.856], [9.553, 2.972, 16.849], [7.994, 9.642, 16.956], [6.107, 6.565, 20.416], [9.606, 4.038, 20.618], [6.127, 5.964, 14.704], [9.7, 0.189, 16.86], [4.389, 5.402, 18.776], [5.976, 6.873, 18.419], [7.856, 5.152, 20.899], [7.852, 3.715, 22.429], [0.768, 5.473, 18.788], [0.856, 5.154, 20.904], [9.69, 1.587, 18.332], [9.543, 8.144, 16.444], [7.66, 7.973, 18.106], [4.43, 4.157, 17.124], [2.705, 1.396, 18.334], [0.806, 4.211, 15.1], [6.45, 0.292, 16.502], [2.602, 1.318, 20.419], [2.604, 9.29, 20.618], [0.672, 4.252, 17.109], [0.957, 0.111, 18.739], [6.09, 5.678, 16.766], [0.854, 10.405, 20.905], [6.107, 1.315, 20.419], [7.873, 4.087, 17.148], [2.602, 6.569, 20.421], [4.842, 7.628, 14.702], [4.356, 5.153, 20.9], [9.545, 5.49, 16.868], [4.357, 6.519, 22.374], [2.071, 0.443, 16.412], [9.604, 9.289, 20.613], [4.356, 3.712, 22.427], [4.358, 0.231, 18.736], [6.106, 9.287, 20.612], [6.056, 1.482, 18.262], [7.864, 0.124, 18.742], [7.838, 5.438, 18.779], [0.855, 1.272, 22.38], [2.571, 5.272, 16.906], [9.519, 6.821, 18.291], [2.605, 2.566, 22.005], [8.159, 9.675, 14.744], [7.854, 8.963, 22.429], [0.852, 8.964, 22.43], [0.811, 7.929, 18.32], [4.287, 2.717, 18.576], [2.637, 6.836, 18.257], [2.604, 7.817, 22.006], [4.356, 8.962, 22.428], [0.856, 3.715, 22.432], [10.085, 6.953, 13.021], [7.856, 1.272, 22.378], [6.105, 3.028, 16.882], [4.355, 1.27, 22.374], [2.606, 4.039, 20.616], [9.605, 1.318, 20.422], [6.106, 7.815, 22.002], [9.604, 7.816, 22.002], [7.842, 7.064, 14.608], [2.532, 4.208, 14.154], [7.664, 4.36, 15.07], [6.792, 2.141, 13.981], [2.982, 8.036, 14.608], [2.022, 4.224, 12.141], [9.345, 8.179, 14.413], [4.263, 0.499, 15.107], [1.031, 2.676, 18.365], [2.346, 2.01, 14.016], [4.467, 4.628, 15.036], [4.347, 7.889, 18.329], [6.05, 0.208, 14.044], [0.752, 8.817, 14.763]]}, "run_times": ["melt and quench of 2 cells with the learned potential PET-MAD, 64 runs (158 atoms): 1,996 to 6,061 s each on 4 vCPUs (AMD EPYC, Intel Xeon).", "r²SCAN relaxation, 128 runs (158 atoms): 222 to 3,724 s each on 16 vCPUs (AMD EPYC, Intel Xeon).", "HSE06 single point, 4 runs (158 atoms): 370 to 707 s each on 16 vCPUs (AMD EPYC, Intel Xeon)."]}